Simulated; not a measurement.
{"formula": "NaAg(NO2)2", "space_group": "Fdd2", "property": "orbital make-up of the electronic states", "method": {"name": "r²SCAN, with Löwdin's projections of the states", "program": "our DFT code", "known_error": "In our tests on 61 crystals, our DFT code and VASP agreed within 0.05 eV on a centre and 1 point on a share nine times in ten, but another choice of orbitals often changes a share by 10 to 60% of itself, and typically moves a centre by 0.1 eV, or by 0.3 for an early metal's d and 0.7 for a metal's p."}, "notes": ["Our DFT code projects the states on free atoms' orbitals, made orthogonal by Löwdin's method, and our own script averages over energy, so counts and shares are approximate.", "A shell's centre is the mean energy of the middle 80% of its filled states, over all its element's atoms, and its marks are the means around their 10% and 90% points. Its count includes its share of the bonds, so a formally empty shell has one too.", "What a shell has below the lowest energy that is counted, as in the 2s bands of N, O and F, is left out, so its count can be short.", "Energies are from the valence-band top, and states are counted down to −12 eV. A shell may have gaps between its marks, so its centre is a mean and needn't be a level. Weight in a distant band can pull a mark far out, and the centre too.", "The shares of the highest filled and the lowest empty state are means over any states that are degenerate with them. Those within 0.3 eV can differ, since a flatter band nearby can outweigh that state.", "The rest of the states lies in shells that aren't named, such as most elements' outer s, or in no orbital, as between the atoms. Most metals' empty p shells aren't projected on, so their neighbours' counts and shares take in part of that weight.", "The remaining notes are on the crystal's structure and ground state.", "r²SCAN puts Cu's and Ag's filled d levels too high, so such a compound's gap is typically 0.8 to 1.5 eV too narrow, and can close."], "structure": {"cell": {"a": 7.506, "b": 11.03, "c": 10.603}, "sites": [["Na", "8a", 0, 0, 0], ["Ag", "8a", 0, 0, 0.4864], ["N", "8a", 0, 0, 0.2782], ["N", "8a", 0, 0, 0.7559], ["O", "16b", 0.0383, 0.4084, 0.1913], ["O", "16b", 0.0303, 0.0939, 0.2156]], "relaxed_in": "r²SCAN", "starting_structure": "a measured one from the Crystallography Open Database"}, "values": {"filled_shells": {"Ag 4d": {"electrons_per_atom": 9.9, "centre_eV": -1.93, "lower_mark_eV": -2.9, "upper_mark_eV": -0.7}, "N 2p": {"electrons_per_atom": 2.6, "centre_eV": -6.71, "lower_mark_eV": -8.0, "upper_mark_eV": -1.2}, "O 2p": {"electrons_per_atom": 4.5, "centre_eV": -4.34, "lower_mark_eV": -8.8, "upper_mark_eV": -0.9}}, "shares_within_0.3_eV_of_the_valence_band_top_percent": {"Ag 4d": 35, "O 2p": 35, "N 2p": 11, "the rest": 19}, "shares_within_0.3_eV_of_the_conduction_band_bottom_percent": {"N 2p": 47, "O 2p": 45, "Ag 4d": 2, "the rest": 6}, "shares_of_the_highest_filled_state_percent": {"O 2p": 36, "Ag 4d": 35, "N 2p": 12, "the rest": 17}, "shares_of_the_lowest_empty_state_percent": {"N 2p": 48, "O 2p": 43, "Ag 4d": 2, "the rest": 7}}, "ground_state": {"method": "r²SCAN", "program": "our DFT code", "energy_above_hull_meV_per_atom": 143, "magnetic_order": "none"}, "run_times": {"this_property": ["Our DFT code, r²SCAN single point with density of states (16 atoms, 5×5×5 k-mesh, 11×11×11 k-mesh for the density of states): 33 s on 16 vCPUs (AMD EPYC)."]}}